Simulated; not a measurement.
{"formula": "Tm2OS2", "space_group": "P2_1/c", "property": "relaxed structure and formation energy", "method": {"name": "r²SCAN", "program": "our DFT code", "known_error": "On compounds of trivalent lanthanides with 4f in the core in our tests, it missed measured volumes by 1.5% and five formation enthalpies by 0.1 eV per atom on average. Its competing phases and elements may have used any of our builds. Put on one zero, their energies agreed within 0.13 meV per atom in nine of ten, but about one magnetic run in fifty ended in another state."}, "notes": ["A learned potential took the relaxation's first steps, and DFT finished it. No distortion of lower symmetry was looked for, except any that an order of spins or orbitals brings, so the crystal may be unstable against one.", "The hull is built from a list of measured and predicted phases of these elements, in the same method. Most of those were relaxed by a learned potential and then loosely by DFT, which in a few left the potential's cell as it was.", "A label such as Tm1 counts that element's sites, in the structure's order.", "Tm is calculated as trivalent, with its 4f electrons held in the core, so their moment and levels are left out. Its PAW file is pslibrary's, regenerated with an added f projector that was set by agreement with VASP.", "Holding 4f in the core leaves false steps in formation energy from one lanthanide to the next. In our tests against measurement, and relative to La₂O₃, the sesquioxides in plain r²SCAN are bound too weakly by 0.4 eV for each Pr, 0.25 for Nd and 0.1 for Sm, and too strongly by up to 0.1 for Tb to Er and 0.2 for Tm. Gd's and Lu's, with 4f in the valence, are 0.15 and 0.2 too weak on that scale. The steps are smaller in alloys. The energy above the hull mostly cancels these steps. A frozen 4f shell overstates the lanthanides' contraction. In our r²SCAN tests against measured cells, insulators' volumes were typically 2% too large with Pr or Nd and 1 to 2% too small with Dy to Tm, against 0.5% too large with Y, La or Lu. Tm's empty 4f level may really lie below the conduction band, and narrow the gap.", "The gap in r²SCAN is usually too narrow, unless a real 4f level lies inside it."], "structure": {"cell": {"a": 8.144, "b": 6.757, "c": 6.757, "beta": 99.61}, "sites": [["Tm", "4e", 0.0748, 0.1462, 0.3248], ["Tm", "4e", 0.3605, 0.5532, 0.2502], ["O", "4e", 0.1162, 0.0869, 0.65], ["S", "4e", 0.1813, 0.6309, 0.5802], ["S", "4e", 0.4246, 0.2226, 0.4693]], "relaxed_in": "r²SCAN", "before_relaxation": {"source": "a calculated one from the Materials Project", "space_group": "P2_1/c", "cell": {"a": 8.185, "b": 6.797, "c": 6.798, "beta": 99.51}, "sites": [["Tm", "4e", 0.0749, 0.146, 0.3244], ["Tm", "4e", 0.3611, 0.5533, 0.2508], ["O", "4e", 0.1167, 0.087, 0.65], ["S", "4e", 0.1816, 0.631, 0.581], ["S", "4e", 0.4253, 0.2226, 0.4695]]}}, "values": {"formation_energy_eV_per_atom": -2.987, "energy_above_hull_meV_per_atom": 19, "band_gap_eV": 3.08, "gap_is_direct": false, "least_direct_gap_eV": 3.16, "density_g_per_cm3": 7.57, "volume_Å3_per_atom": 18.33, "magnetic_order_without_4f_moments": "none", "dimensions_of_bonding": 3, "is_polar": false, "nearest_neighbours_Å": {"Tm–O": 2.2, "Tm–S": 2.68}, "neighbours": {"Tm1": "3 O (1 at 2.20, 1 at 2.21 and 1 at 2.24 Å) and 4 S (2 at 2.73, 1 at 2.90 and 1 at 3.15 Å) [1 more S at 3.74 Å]", "Tm2": "1 O at 2.20 Å and 6 S at 2.68 to 2.91 Å", "O": "4 Tm (2 at 2.20, 1 at 2.21 and 1 at 2.24 Å)", "S1": "5 Tm (3 at 2.73, 1 at 2.91 and 1 at 3.15 Å)", "S2": "5 Tm at 2.68 to 2.90 Å"}, "shortest_distances_of_other_pairs_Å": {"Tm–Tm": 3.46}, "lowest_mixture_of_other_formulas": [{"formula": "Tm2S3", "space_group": "Ia-3", "share_of_atoms": 0.5, "formation_energy_eV_per_atom": -2.407, "structure_is_from": "the Materials Project"}, {"formula": "Tm2O2S", "space_group": "P-3m1", "share_of_atoms": 0.5, "formation_energy_eV_per_atom": -3.606, "structure_is_from": "the Materials Project"}], "energy_above_that_mixture_meV_per_atom": 19}, "notes_on_the_results": {"notes": ["Through its 3 O and 4 S, Tm1 shares a face with 1 Tm, edges with 8 Tm, and corners with 6 Tm. Through its 1 O and 6 S, Tm2 shares a face with 1 Tm, edges with 8 Tm, and corners with 8 Tm.", "The formation energy is relative to hcp Tm (taken without spin, though weak 5d moments would lower that metal by about 25 meV per atom in r²SCAN with 4f frozen), O₂ molecules and orthorhombic S₈.", "Another structure of this formula, one built by analogy in space group Pnma, lies 1 meV per atom below the crystal, which counts as a tie, and its volume is about 3% larger.", "The relaxed crystal is itself among the listed phases, one from the Materials Project, and the Materials Project or the COD lists a sample in its space group.", "No moments survive from a start with parallel spins.", "The band gap is indirect, from Γ to a point near k = (0.4, 0.33, −0.04). The least direct gap lies at Γ. Here k is in the reciprocal axes of the conventional cell."]}, "run_times": {"relaxation_and_ground_state": ["The learned potential PET-OMat, first guess at the structure, which DFT may not use (20 atoms): 9 s on 4 vCPUs (AMD EPYC).", "Our DFT code, r²SCAN single point (20 atoms, 30 k-points, spin-polarised): 17 s on 4 vCPUs (AMD EPYC).", "Our DFT code, r²SCAN single point (20 atoms, 120 k-points): 19 s on 16 vCPUs (Intel Xeon).", "Our DFT code, r²SCAN relaxation (20 atoms, 30 k-points, 6 steps): 12 s on 16 vCPUs (AMD EPYC).", "Our DFT code, r²SCAN single point with band energies, 2 runs (20 atoms, 30 k-points): 9 s (bands at 23 k-points) and 16 s (bands at 85 k-points) on 16 vCPUs (AMD EPYC).", "Together these used 17 vCPU-minutes."]}}